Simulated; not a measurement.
{"formula": "Rb4ThO4", "space_group": "C2/m", "property": "Bader charges", "method": {"name": "r²SCAN, with Bader's analysis of the density", "program": "our DFT code", "known_error": "In our tests on over 100 crystals, our DFT code's and VASP's mean charges of an element differed by 0.01 e in the median, and by about 0.3 e at most, in perchlorates, where our DFT code's match a calculation with all the electrons."}, "notes": ["A Bader charge is not an oxidation state: in a salt it's usually smaller, and in an alloy it also counts how the atoms share the space.", "Our own script averages the atoms' charges, and gives any maximum of the density on a bond between two like atoms of a non-metal or metalloid to those atoms.", "The values leave out spin–orbit coupling.", "The remaining notes are on the crystal's structure and ground state.", "The gap in r²SCAN is typically 20 to 30% too narrow, by our tests.", "With spin–orbit coupling a gap in r²SCAN is usually too narrow, so it needn't be nearer the real one than the gap without."], "values": {"mean_charges_e": {"Rb": 0.78, "Th": 2.62, "O": -1.44}, "mean_basin_volumes_Å3": {"Rb": 28.0, "Th": 19.3, "O": 17.8}}, "structure": {"cell": {"a": 13.322, "b": 3.793, "c": 9.52, "beta": 120.59}, "sites": [["Rb", "4i", 0.2072, 0, 0.8162], ["Rb", "4i", 0.3834, 0, 0.5996], ["Th", "2a", 0, 0, 0], ["O", "4i", 0.1682, 0, 0.2499], ["O", "4i", 0.4306, 0, 0.0844]], "relaxed_in": "r²SCAN", "starting_structure": "a calculated one from the Alexandria database"}, "ground_state": {"method": "r²SCAN", "program": "our DFT code", "energy_above_hull_meV_per_atom": 15, "magnetic_order": "none"}, "notes_on_the_results": {"notes": ["The basins leave out 2% of the cell, where the density is under 0.001 electrons per bohr³."]}, "run_times": {"this_property": ["Our DFT code, r²SCAN single point with Bader charges (9 atoms, 200 k-points): 26 s on 4 vCPUs (Intel Xeon)."]}}